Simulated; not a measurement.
{"formula": "Cr2CoPt8", "space_group": "C2/m", "property": "altermagnetism and spin splitting", "method": {"name": "r²SCAN", "program": "dft", "known_error": "Its classing of a given order agreed with a second analysis for all 137 antiferromagnets in our tests, so it is as sure as the calculated order and structure."}, "notes": ["In the calculated order, spins are opposed in all of the Cr–Cr pairs at 2.81 Å and in none of the Co–Cr pairs at 3.86 Å. The real crystal's pattern can be another.", "The values leave out spin–orbit coupling.", "The remaining notes are on the crystal's structure and ground state.", "r²SCAN puts the magnetic metals Cr, Fe and Co too low in energy beside many of their compounds, so one that has been made can seem unstable, most of all where that element is among its competing phases.", "r²SCAN can give a metal moments that are too large, or that the real one lacks, and can choose the wrong order."], "structure": {"cell": {"a": 13.957, "b": 3.906, "c": 6.176, "beta": 106.14}, "sites": [["Cr", "4i", 0.2746, 0, 0.3606], ["Co", "2a", 0, 0, 0], ["Pt", "4i", 0.0964, 0, 0.451], ["Pt", "4i", 0.1807, 0, 0.9198], ["Pt", "4i", 0.3608, 0, 0.8095], ["Pt", "4i", 0.4532, 0, 0.272]], "relaxed_in": "r²SCAN", "starting_structure": "a calculated one from the Alexandria database"}, "values": {"is_altermagnet": false, "largest_spin_moment_within_a_sphere_μB": 2.99}, "ground_state": {"method": "r²SCAN", "program": "dft", "energy_above_hull_meV_per_atom": 46, "magnetic_order": "antiferromagnetic"}, "notes_on_the_results": {"notes": ["It isn't an altermagnet, since a translation takes one spin's atoms to the other's, which makes the two spins' bands the same at every k-point. None of the orders that were searched is one."]}}